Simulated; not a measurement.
{"formula": "Nb6RuZn", "space_group": "I4/mmm", "property": "relaxed structure and formation energy", "method": {"name": "r²SCAN", "program": "dft", "known_error": "On alloys and other crystals with few anions or none in our tests, it missed measured formation enthalpies by 0.05 eV per atom and volumes by 1.5% on average. Its competing phases and elements may have used any of our builds. Put on one zero, their energies agreed within 0.13 meV per atom in nine of ten, but about one magnetic run in fifty ended in another state."}, "notes": ["A learned potential took the relaxation's first steps, and DFT finished it. No distortion of lower symmetry was looked for, except any that an order of spins or orbitals brings, so the crystal may be unstable against one.", "The hull is built from a list of measured and predicted phases of these elements, in the same method. Most of those were relaxed by a learned potential and then loosely by DFT, which in a few left the potential's cell as it was.", "In our tests the cohesive energies of 22 transition metals missed by 0.4 eV per atom on average, and a compound carries its elements' errors in proportion.", "The states at the Fermi level are averaged over about 0.1 eV.", "A label such as Nb1 counts that element's sites, in the structure's order.", "The formation energy is relative to bcc Nb, hcp Ru and hcp Zn.", "Our list of phases has no other structure of this formula, so none was compared."], "structure": {"cell": {"a": 4.649, "c": 12.587}, "sites": [["Nb", "4e", 0, 0, 0.2528], ["Nb", "8g", 0, 0.5, 0.1238], ["Ru", "2a", 0, 0, 0], ["Zn", "2b", 0, 0, 0.5]], "relaxed_in": "r²SCAN", "before_relaxation": {"source": "a calculated one from the Alexandria database", "space_group": "I4/mmm", "cell": {"a": 4.686, "c": 12.636}, "sites": [["Nb", "4e", 0, 0, 0.2533], ["Nb", "8g", 0, 0.5, 0.1238], ["Ru", "2a", 0, 0, 0], ["Zn", "2b", 0, 0, 0.5]]}}, "values": {"formation_energy_eV_per_atom": -0.079, "energy_above_hull_meV_per_atom": 103, "cohesive_energy_eV_per_atom": 5.87, "band_gap_eV": 0.0, "states_at_fermi_level_per_eV_per_atom": 0.73, "unenhanced_sommerfeld_coefficient_mJ_per_K2_per_mol_of_atoms": 1.72, "density_g_per_cm3": 8.84, "volume_Å3_per_atom": 17.01, "magnetic_order": "none", "dimensions_of_bonding": 3, "is_polar": false, "nearest_neighbours_Å": {"Nb–Nb": 2.8, "Nb–Ru": 2.8, "Nb–Zn": 2.8}, "neighbours": {"Nb1": "12 Nb (4 at 2.80, 4 at 2.84 and 4 at 3.29 Å), 1 Zn at 3.11 Å and 1 Ru at 3.18 Å", "Nb2": "10 Nb at 2.80 to 3.29 Å, 2 Ru at 2.80 Å and 2 Zn at 2.80 Å", "Ru": "10 Nb (8 at 2.80 and 2 at 3.18 Å) and 4 Zn at 3.29 Å", "Zn": "10 Nb (8 at 2.80 and 2 at 3.11 Å) and 4 Ru at 3.29 Å"}, "lowest_mixture_of_other_formulas": [{"formula": "Nb7Ru", "space_group": "I4/mmm", "share_of_atoms": 0.536, "formation_energy_eV_per_atom": -0.143, "structure_is_from": "Alexandria"}, {"formula": "Nb3Ru", "space_group": "P4/mmm", "share_of_atoms": 0.232, "formation_energy_eV_per_atom": -0.247, "structure_is_from": "OQMD"}, {"formula": "Nb6Zn7", "space_group": "R-3m", "share_of_atoms": 0.232, "formation_energy_eV_per_atom": -0.204, "structure_is_from": "the Materials Project"}], "energy_above_that_mixture_meV_per_atom": 103}, "notes_on_the_results": {"notes": ["No lower state came from starting with parallel spins."]}, "run_times": {"relaxation_and_ground_state": ["The learned potential PET-MAD, first guess at the structure, which DFT may not use (8 atoms): 17 s on 4 vCPUs (AMD EPYC).", "r²SCAN single point, 5 runs (8 atoms): from 6 s (243 k-points, light settings) to 12 s (800 k-points) on 4 vCPUs (Intel Xeon), summing to 48 s.", "r²SCAN relaxation (8 atoms, 256 k-points, 5 steps): 11 s on 4 vCPUs (Intel Xeon).", "r²SCAN single point with band energies (8 atoms, 400 k-points, bands at 153 k-points): 16 s on 4 vCPUs (Intel Xeon).", "Together these used 6.1 vCPU-minutes."]}}